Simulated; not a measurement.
{"formula": "Sr3O2(SO4)", "space_group": "Cmc2_1", "property": "refractive index and optical absorption", "method": {"name": "r²SCAN by independent particles, moved to HSE06's gap, without excitons, local fields, phonons or spin–orbit coupling", "program": "dft", "known_error": "In our tests on 54 crystals with direct gaps over 1.2 eV, it missed the refractive index measured below the gap by 3% on average, while Abbe numbers were about a quarter too high, and absorption near the edge was often only half the measured."}, "notes": ["The onsets share the error of HSE06's gap. In our tests on 150 semiconductors to which it gave 1 to 4 eV, HSE06 missed the measured gap by 0.3 eV on average, and was up to about 1 eV too narrow in ionic ones.", "The remaining notes are on the crystal's structure and ground state.", "The gap in r²SCAN is typically 20 to 30% too narrow, by our tests."], "structure": {"cell": {"a": 9.627, "b": 11.678, "c": 6.05}, "sites": [["Sr", "4a", 0, 0.0882, 0], ["Sr", "8b", 0.2131, 0.3976, 0.002], ["S", "4a", 0, 0.3252, 0.5039], ["O", "4a", 0, 0.2951, 0.7445], ["O", "4a", 0, 0.4517, 0.4792], ["O", "8b", 0.1255, 0.2773, 0.3954], ["O", "8b", 0.163, 0.0012, 0.25]], "relaxed_in": "r²SCAN", "starting_structure": "a calculated one from the Alexandria database"}, "values": {"refractive_index_at_long_wavelengths": 1.68, "electronic_permittivity": 2.81, "refractive_index_at_589_nm": 1.7, "refractive_index_at_589_nm_by_polarisation": {"along a": 1.7, "along b": 1.68, "along c": 1.72}, "birefringence_at_long_wavelengths": 0.035, "birefringence_at_589_nm": 0.038, "abbe_number": 43, "onset_of_direct_absorption_at_1_per_μm_eV": 4.63, "onset_above_band_gap_eV": 0.67, "onset_of_direct_absorption_at_10_per_μm_eV": 5.95, "direct_absorption_at_589_nm_per_μm": 0, "efficiency_of_an_ideal_solar_cell_0.5_μm_thick_by_direct_absorption_percent": 0.0}, "ground_state": {"method": "r²SCAN", "program": "dft", "energy_above_hull_meV_per_atom": 110, "magnetic_order": "none"}, "notes_on_the_results": {"notes": ["Every transition is moved up by 0.95 eV, which makes the least direct gap 3.96 eV, as in HSE06. That is also its band gap.", "The transition across r²SCAN's least direct gap, at Γ, is weak: its Kane energy 2|p|²/m is 0.37 eV, as a mean over polarisations (0.00 along a, 0.00 along b and 1.1 along c). No transition at that point up to 3.0 eV higher has a mean Kane energy of 1 eV.", "Direct absorption that is under 1 per μm, but can still matter in a thick piece, begins at the least direct gap of 3.96 eV.", "Some polarisation reaches 1 per μm at 4.00 eV, and at 5.14 eV all of them do, a spread of 1.14 eV. By axis, it is first reached at 4.67 eV along a, 5.14 eV along b and 4.00 eV along c.", "Up to 11 eV, the mean ε₂, smoothed by 0.1 eV, has a peak of 3.0 at 10.3 eV."]}, "run_times": {"this_property": ["HSE06 single point with band energies (20 atoms, 3×3×3 k-mesh, bands at 2 k-points): 22 s on 16 vCPUs (AMD EPYC).", "r²SCAN single point with independent-particle optics (20 atoms, 54 k-points, 171 bands, k·p interpolation between the k-points): 91 s on 4 vCPUs (AMD EPYC).", "r²SCAN single point with independent-particle optics (20 atoms, 54 k-points, 1 k-point for the optics, 64 empty bands): 45 s on 4 vCPUs (AMD EPYC).", "Together these used 15 vCPU-minutes."]}}